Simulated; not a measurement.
{"formula": "Sr2Ag(AsO4)2", "space_group": "C2/m", "property": "magnetic ground state among collinear orders", "method": {"name": "r²SCAN", "program": "dft", "known_error": "On insulators without a U in our tests, it told rightly whether a magnet has a net moment or is an antiferromagnet in 124 of 135, missed measured ordered moments by 0.4 μB on average, and gave an order to 9 of 22 that really have none. Its competing phases and elements may have used one too. Put on one zero, their energies agreed within 0.13 meV per atom in nine of ten, but about one magnetic run in fifty ended in another state."}, "notes": ["The moments are spins alone, and a site's is that within a sphere whose radius is about 0.4 of its atom's shortest bond.", "A label such as O3 counts that element's sites, in the structure's order."], "caution": "Some of these results are doubtful; see the notes after them.", "values": {"magnetic_order": "antiferromagnetic", "kind_of_order_is_decided_in_this_method": true, "net_moment_μB_per_formula_unit": 0.0, "site_moments_μB": {"Ag": [0.45, -0.45], "O3": [0.09, -0.09]}, "list_of_orders": [{"order": "the ground state's order (spins opposed in all of the Ag–Ag pairs at 5.41 Å, half at 6.61 Å and all at 6.70 Å)", "energy_meV_per_magnetic_atom": -36}, {"order": "spins opposed in all of the Ag–Ag pairs at 5.41 Å, half at 6.61 Å and none at 6.70 Å", "energy_meV_per_magnetic_atom": -36}, {"order": "spins opposed in none of the Ag–Ag pairs at 5.41 Å, all at 6.61 Å and all at 6.70 Å", "energy_meV_per_magnetic_atom": -2.3}, {"order": "spins opposed in none of the Ag–Ag pairs at 5.41 Å, all at 6.61 Å and none at 6.70 Å", "energy_meV_per_magnetic_atom": -2.2}, {"order": "parallel spins", "energy_meV_per_magnetic_atom": 0}]}, "structure": {"cell": {"a": 12.043, "b": 5.409, "c": 6.699, "beta": 108.06}, "sites": [["Ag", "2a", 0, 0, 0], ["Sr", "4i", 0.3319, 0, 0.2792], ["As", "4i", 0.3494, 0, 0.7798], ["O", "4i", 0.216, 0, 0.6024], ["O", "4i", 0.4536, 0, 0.6644], ["O", "8j", 0.142, 0.2522, 0.0565]], "relaxed_in": "r²SCAN", "starting_structure": "a calculated one, made by putting other elements into a structure from the Materials Project or the Crystallography Open Database and relaxing it with the learned potential PET-OMat"}, "ground_state": {"method": "r²SCAN", "program": "dft", "energy_above_hull_meV_per_atom": 21}, "notes_on_the_results": {"notes": ["By their coarse meshes of k-points, the list's energies can be several meV off.", "Spins are opposed in all of the Ag–Ag pairs at 5.41 Å and in half at 6.60 Å. The spins form alternating (1 1 −1) layers, 4.2 Å apart.", "This is the lowest state found from seven collinear starts. The list's distances and energies, per Ag, are from rougher runs with fewer k-points, on the structure relaxed from parallel spins. With the two compared states relaxed and with the full k-points, this state lies 37 meV per Ag below parallel spins. The list leaves out further states, from 0.0 up.", "Without a U, the gap in r²SCAN of a compound with moments on an open d shell can be several times too narrow."]}}